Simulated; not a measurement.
{"formula": "C19H16N2OS", "space_group": "P1", "property": "relaxed structure and formation energy", "method": {"name": "r²SCAN+rVV10", "program": "dft", "known_error": "On molecular and organic crystals with hydrogen in our tests, none with a Hubbard U, it put 14 formation energies 0.1 eV per atom below their measured enthalpies, and made volumes 5% too small, on average. Its competing phases and elements may have used any of our builds. Put on one zero, their energies agreed within 0.13 meV per atom in nine of ten, but about one magnetic run in fifty ended in another state."}, "notes": ["The hull is built from a list of measured and predicted phases of these elements, in the same method. Most of those were relaxed by a learned potential and then loosely by DFT, which in a few left the potential's cell as it was.", "The formation energy leaves out zero-point energy, which matters with so much hydrogen, and in our tests those of compounds rich in N–H bonds lay 0.06 to 0.19 eV per atom below their measured enthalpies.", "The cohesive energy is relative to free atoms, and not to free molecules.", "An organic compound can lie far above the hull and still keep, since its bonds change only over high barriers.", "The groups are judged by their atoms' distances, and leave out bonds to metals.", "A label such as C1 counts that element's sites, in the structure's order.", "The formation energy is relative to graphite, H₂ molecules, O₂ molecules, N₂ molecules and orthorhombic S₈.", "Our list of phases has no other structure of this formula, so none was compared.", "In a crystal of molecules, the gap in r²SCAN+rVV10 was typically 35 to 45% narrower than by G₀W₀ in our tests."], "values": {"formation_energy_eV_per_atom": -0.053, "energy_above_hull_meV_per_atom": 185, "cohesive_energy_eV_per_atom": 5.17, "band_gap_eV": 2.01, "gap_is_direct": false, "least_direct_gap_eV": 2.05, "density_g_per_cm3": 1.42, "volume_Å3_per_atom": 9.58, "magnetic_order": "none", "covalent_groups_of_non_metals_per_formula_unit": {"C19H16N2OS": 1}, "dimensions_of_bonding": 0, "is_polar": true, "nearest_neighbours_Å": {"H–O": 0.98, "H–N": 1.02, "C–H": 1.08, "C–N": 1.32, "C–C": 1.37, "C–S": 1.68}, "neighbours": {"C1, C2, C5, C6, C7, C8, C15, C17, C18 and C19": "1 H at 1.08 to 1.09 Å and 2 C at 1.37 to 1.41 Å (C–C–C 119 to 121°)", "C3 and C16": "1 N at 1.32 to 1.35 Å and 2 C at 1.41 to 1.50 Å", "C4, C13 and C14": "3 C at 1.39 to 1.51 Å", "C9": "2 H at 1.09 and 1.10 Å (108° apart) and 2 C at 1.50 and 1.54 Å (C–C–C 103°)", "C10": "1 H at 1.09 Å, 1 O at 1.43 Å and 2 C at 1.54 and 1.55 Å", "C11": "1 H at 1.10 Å, 1 N at 1.44 Å and 2 C at 1.51 and 1.55 Å", "C12": "1 N at 1.32 Å, 1 C at 1.50 Å (N–C–C 113°) and 1 S at 1.68 Å", "H1, H2, H3, H4, H5, H6, H7, H8, H9, H10, H11, H13, H14 and H16": "1 C at 1.08 to 1.10 Å", "H12": "1 O at 0.98 Å, facing 1 S at 2.23 Å (O–H···S 157°)", "H15": "1 N at 1.02 Å, with 1 N to the side at 2.10 Å (N–H···N 108°)", "O": "1 H at 0.98 Å and 1 C at 1.43 Å", "N1": "1 H at 1.02 Å and 2 C at 1.32 and 1.44 Å (C–N–C 127°)", "N2": "2 C at 1.32 and 1.35 Å (119° apart)", "S": "1 C at 1.68 Å"}, "lowest_mixture_of_other_formulas": [{"formula": "C", "share_of_atoms": 0.449}, {"formula": "(NH4)2S", "space_group": "Fm-3m", "share_of_atoms": 0.282, "formation_energy_eV_per_atom": -0.377, "structure_is_from": "OQMD"}, {"formula": "CH4", "space_group": "I-43m", "share_of_atoms": 0.192, "formation_energy_eV_per_atom": -0.258, "structure_is_from": "the Materials Project"}, {"formula": "H2O", "space_group": "R-3", "share_of_atoms": 0.077, "formation_energy_eV_per_atom": -1.067, "structure_is_from": "the Materials Project"}], "energy_above_that_mixture_meV_per_atom": 185}, "measured": ["Measured at 100 K: a = 4.487 Å, b = 6.946 Å, c = 12.885 Å, α = 76.00°, β = 87.82° and γ = 86.40° (Journal of the American Chemical Society, 2008; COD 4108794). The relaxed volume is 3.9% smaller. In the measured cell, the relaxed fractional coordinates put every atom but H within 0.06 Å of its measured place, and every H within 0.38 Å. A measured place of H is often rough, above all where it was found with X-rays, which hardly see H and put it too near the atom that it is bonded to.", "Measured: volume 9.97 Å³/atom (100 K, diffraction)."], "structure": {"cell": {"a": 4.389, "b": 6.881, "c": 12.756, "alpha": 76.65, "beta": 87.67, "gamma": 85.85}, "sites": [["C", "1a", 0, 0, 0], ["C", "1a", 0.002, 0.238, 0.3586], ["C", "1a", 0.1258, 0.6887, 0.945], ["C", "1a", 0.151, 0.8077, 0.0219], ["C", "1a", 0.2776, 0.496, 0.963], ["C", "1a", 0.3244, 0.7298, 0.1148], ["C", "1a", 0.4447, 0.425, 0.0542], ["C", "1a", 0.4684, 0.5419, 0.1308], ["C", "1a", 0.4999, 0.7127, 0.4285], ["C", "1a", 0.513, 0.6737, 0.5519], ["C", "1a", 0.5353, 0.8848, 0.5731], ["C", "1a", 0.6356, 0.9963, 0.7381], ["C", "1a", 0.6772, 0.896, 0.3902], ["C", "1a", 0.7048, 0.9932, 0.4736], ["C", "1a", 0.8106, 0.9713, 0.2898], ["C", "1a", 0.8155, 0.9339, 0.839], ["C", "1a", 0.8311, 0.0637, 0.9093], ["C", "1a", 0.8664, 0.1637, 0.4592], ["C", "1a", 0.9732, 0.1428, 0.2746], ["H", "1a", 0.0231, 0.097, 0.0548], ["H", "1a", 0.0829, 0.2029, 0.1974], ["H", "1a", 0.1338, 0.3693, 0.346], ["H", "1a", 0.258, 0.4089, 0.9029], ["H", "1a", 0.2619, 0.743, 0.4035], ["H", "1a", 0.3404, 0.8209, 0.1732], ["H", "1a", 0.3071, 0.9588, 0.5774], ["H", "1a", 0.3124, 0.6018, 0.5919], ["H", "1a", 0.5599, 0.2767, 0.0687], ["H", "1a", 0.5947, 0.5824, 0.3999], ["H", "1a", 0.6016, 0.4815, 0.2021], ["H", "1a", 0.7209, 0.4311, 0.6349], ["H", "1a", 0.715, 0.2111, 0.8884], ["H", "1a", 0.7953, 0.895, 0.2247], ["H", "1a", 0.8255, 0.7483, 0.7002], ["H", "1a", 0.8924, 0.2369, 0.5246], ["O", "1a", 0.7849, 0.5567, 0.5895], ["N", "1a", 0.6814, 0.8716, 0.6736], ["N", "1a", 0.9594, 0.7548, 0.8552], ["S", "1a", 0.3965, 0.2024, 0.7127]], "relaxed_in": "r²SCAN+rVV10", "before_relaxation": {"source": "a measured one from the Crystallography Open Database", "space_group": "P1", "cell": {"a": 4.487, "b": 6.946, "c": 12.885, "alpha": 76, "beta": 87.82, "gamma": 86.4}, "sites": [["C", "1a", 0, 0, 0], ["C", "1a", 0.0063, 0.239, 0.3598], ["C", "1a", 0.1324, 0.6948, 0.9448], ["C", "1a", 0.1532, 0.8108, 0.0208], ["C", "1a", 0.2862, 0.5053, 0.9616], ["C", "1a", 0.3255, 0.7327, 0.113], ["C", "1a", 0.4512, 0.4353, 0.052], ["C", "1a", 0.4709, 0.5503, 0.1284], ["C", "1a", 0.501, 0.7192, 0.4326], ["C", "1a", 0.516, 0.6796, 0.5553], ["C", "1a", 0.5436, 0.8891, 0.5751], ["C", "1a", 0.6431, 0.997, 0.7391], ["C", "1a", 0.6811, 0.9005, 0.3933], ["C", "1a", 0.711, 0.9969, 0.4757], ["C", "1a", 0.8121, 0.9757, 0.2935], ["C", "1a", 0.8216, 0.9346, 0.8395], ["C", "1a", 0.8321, 0.0629, 0.9099], ["C", "1a", 0.8732, 0.1657, 0.4604], ["C", "1a", 0.9754, 0.144, 0.2772], ["H", "1a", 0.0352, 0.0798, 0.0461], ["H", "1a", 0.0722, 0.1988, 0.2121], ["H", "1a", 0.1222, 0.3468, 0.3521], ["H", "1a", 0.2872, 0.4278, 0.9101], ["H", "1a", 0.2902, 0.7458, 0.4121], ["H", "1a", 0.3392, 0.7918, 0.1551], ["H", "1a", 0.3442, 0.9558, 0.5821], ["H", "1a", 0.3462, 0.6168, 0.5891], ["H", "1a", 0.5472, 0.3228, 0.0591], ["H", "1a", 0.5702, 0.6048, 0.4071], ["H", "1a", 0.6002, 0.4958, 0.1941], ["H", "1a", 0.7152, 0.4698, 0.6221], ["H", "1a", 0.7322, 0.1798, 0.8961], ["H", "1a", 0.7982, 0.9118, 0.2411], ["H", "1a", 0.8022, 0.7828, 0.6931], ["H", "1a", 0.9032, 0.2358, 0.5151], ["O", "1a", 0.7851, 0.5638, 0.5919], ["N", "1a", 0.6888, 0.8755, 0.6751], ["N", "1a", 0.9663, 0.7596, 0.8549], ["S", "1a", 0.4057, 0.1984, 0.7145]]}}, "notes_on_the_results": {"notes": ["DFT reaches this structure both by itself and after a learned potential has taken the relaxation's first steps. No distortion of lower symmetry was looked for, except any that an order of spins or orbitals brings, so the crystal may be unstable against one.", "The strongest bonds, judged by their lengths, form separate C₁₉H₁₆ON₂S groups, and the shortest contact between those is H–H at 2.14 Å. Between atoms other than H it is O–S at 3.15 Å.", "No moments survive from a start with parallel spins.", "The band gap is indirect, from the zone-boundary point k = (0, 0.5, 0) to the zone-boundary point k = (0, 0, 0.5). The least direct gap lies at the zone-boundary point k = (0, 0.5, 0). Here k is in the reciprocal axes of the conventional cell."]}, "run_times": {"relaxation_and_ground_state": ["The learned potential PET-MAD, first guess at the structure, which DFT may not use (39 atoms): 43 s on 4 vCPUs (AMD EPYC).", "r²SCAN+rVV10 single point, 2 runs (39 atoms, spin-polarised): 15 s (24 k-points) and 15 s (30 k-points) on 16 vCPUs (AMD EPYC).", "r²SCAN+rVV10 relaxation, 3 runs (39 atoms): from 20 s (24 k-points, 12 steps) to 29 s (24 k-points, 13 steps) on 16 vCPUs (AMD EPYC), summing to 74 s.", "r²SCAN+rVV10 single point with band energies, 2 runs (39 atoms, 30 k-points): 14 s (bands at 47 k-points) and 21 s (bands at 111 k-points) on 16 vCPUs (AMD EPYC).", "Together these used 40 vCPU-minutes."]}}